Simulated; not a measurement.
{"formula": "C14H18CuIN4S2", "space_group": "C2/c", "property": "effective masses", "method": {"name": "r²SCAN+rVV10 without spin–orbit coupling or phonons, as the bare bands' conductivity masses, averaged over each edge's carriers at 300 K", "program": "The DFT code and BoltzTraP2 26.3.1"}, "notes": ["A carrier's mass is the harmonic mean over directions.", "The distance to the next band is the least at one k-point, among the states within 0.1 eV of the edge.", "A density-of-states mass gives the effective density of states at 300 K, and can lie under the conductivity mass where a band isn't parabolic.", "Spin–orbit coupling on its heavy atoms can change the masses markedly.", "Values are capped at 50 mₑ. A heavier mass is only rough, and the interpolation's noise can make it far too light.", "Coordinates of k are in the reciprocal axes of the conventional cell.", "The remaining notes are on the crystal's structure and ground state.", "r²SCAN binds monovalent Cu in halides too weakly against divalent Cu and the metal, by 0.3 to 0.5 eV for each Cu atom in our tests against measurement. So it makes the real CuCl, CuBr and CuI unstable, and halides with less Cu too stable.", "r²SCAN+rVV10 puts Cu's and Ag's filled d levels too high, so such a compound's gap is typically 0.6 to 1.1 eV too narrow, and can close."], "caution": "Some of these results are doubtful; see the notes after them.", "structure": {"cell": {"a": 14.156, "b": 7.535, "c": 17.04, "beta": 113.64}, "sites": [["N", "8f", 0.1199, 0.2639, 0.3346], ["N", "8f", 0.173, 0.0471, 0.4462], ["H", "8f", 0.0051, 0.1284, 0.9309], ["H", "8f", 0.0792, 0.444, 0.9907], ["H", "8f", 0.1089, 0.035, 0.5659], ["H", "8f", 0.1338, 0.3525, 0.6127], ["H", "8f", 0.159, 0.4157, 0.9336], ["H", "8f", 0.1759, 0.278, 0.021], ["H", "8f", 0.1828, 0.3685, 0.2108], ["H", "8f", 0.1851, 0.121, 0.7187], ["H", "8f", 0.2217, 0.5268, 0.2924], ["Cu", "4e", 0, 0.3883, 0.25], ["C", "8f", 0.0266, 0.0153, 0.5478], ["C", "8f", 0.1048, 0.1556, 0.3917], ["C", "8f", 0.1572, 0.414, -0.003], ["C", "8f", 0.2095, 0.3499, 0.6112], ["C", "8f", 0.2155, 0.2642, 0.335], ["C", "8f", 0.2362, 0.391, 0.2771], ["C", "8f", 0.2334, 0.4593, 0.556], ["S", "8f", 0.0194, 0.1746, 0.1105], ["I", "4e", 0, 0.7246, 0.25]], "relaxed_in": "r²SCAN+rVV10", "starting_structure": "a measured one from the Crystallography Open Database"}, "values": {"electron_mass_mₑ": 17, "electron_masses_by_direction_mₑ": {"along c": 10, "along b": 15, "normal to the bc plane": "over 50"}, "electron_density_of_states_mass_mₑ": 12, "effective_density_of_conduction_states_at_300_K_per_cm3": 1.1e+21, "conduction_bottom_at": "Γ", "distance_to_the_next_conduction_band_eV": 0.0, "hole_mass_mₑ": "over 50", "hole_masses_by_direction_mₑ": {"along [101]": 41, "along b": "over 50", "at 12° from [10−1]": "over 50"}, "hole_density_of_states_mass_mₑ": 24, "effective_density_of_valence_states_at_300_K_per_cm3": 3e+21, "valence_top_at": "Γ", "distance_to_the_next_valence_band_eV": 0.0}, "ground_state": {"method": "r²SCAN+rVV10", "program": "dft", "energy_above_hull_meV_per_atom": 175, "magnetic_order": "none"}, "notes_on_the_results": {"notes": ["Electrons, whose edge lies at Γ: 10.1 mₑ along c, 15.0 along b and 68 normal to the bc plane, with a harmonic mean of 16.7. Their density-of-states mass, with all bands and valleys, is 12.1 mₑ. At the edge's own wavevector, the next band lies 0.04 eV higher. Among the states within 0.1 eV of the edge, that vertical distance falls to zero.", "Holes, whose edge lies at Γ: 41.0 mₑ along [101], 110 along b and 570 at 12° from [10−1], with a harmonic mean of 85. Their density-of-states mass, with all bands and valleys, is 24.3 mₑ. At the edge's own wavevector, the next band lies 0.01 eV lower. Among the states within 0.1 eV of the edge, that vertical distance falls to zero.", "HSE06 puts the conduction bottom near k = (0, 0.17, 0), so the electrons' masses may differ from these.", "HSE06 puts the valence top near k = (0, 0.17, 0), so the holes' masses may differ from these.", "With spin–orbit coupling the valence top is at a point near k = (0.33, 0, 0.33), so the holes' masses may differ from these.", "A check of the slopes at some points suggests that the interpolation makes the holes about 13% too heavy.", "The remaining notes are on the crystal's structure and ground state.", "Its volume ends 8% smaller and its cell's b ends 7% shorter than in the measured structure from which it began. The calculation leaves out thermal and zero-point expansion."], "on_the_method": {"known_error": "We have no test on bands as narrow as its electrons' and holes', whose masses depend strongly on the functional, and whose real carriers often hop as small polarons."}}, "run_times": {"this_property": ["r²SCAN+rVV10 single point with band energies, 6 runs (80 atoms, 15 k-points): from 9 s (bands at 2 k-points) to 4.1 min (bands at 320 k-points) on 16 vCPUs, summing to 10 min.", "BoltzTraP2, band interpolation and Boltzmann transport (80 atoms, 9 bands, 142 irreducible k-points): 3 s on 4 vCPUs (AMD EPYC).", "Together these used 2.7 vCPU-hours."]}}